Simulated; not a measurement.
{"formula": "Tl4VF7", "space_group": "C2/m", "property": "effective masses", "method": {"name": "r²SCAN+U without spin–orbit coupling or phonons, as the bare bands' conductivity masses, averaged over each edge's carriers at 300 K", "program": "The DFT code and BoltzTraP2 26.3.1"}, "notes": ["A carrier's mass is the harmonic mean over directions.", "The distance to the next band is the least at one k-point, among the states within 0.1 eV of the edge.", "Spin–orbit coupling on its heavy atoms can change the masses markedly.", "The moments are held in their order, which a real crystal may have lost at 300 K. Another order, even of nearly the same energy, can halve or double a heavy mass.", "Values are capped at 50 mₑ. A heavier mass is only rough, and the interpolation's noise can make it far too light.", "These masses can depend strongly on the U, and with the same U two codes differed by a quarter in one of our tests. Real carriers in such a crystal may hop as small polarons, which are left out.", "The remaining notes are on the crystal's structure and ground state.", "In our tests on five chlorides and bromides, the gap in r²SCAN with a U was up to 1.5 eV too narrow. We have tested no fluoride, whose gap may be several eV too narrow.", "r²SCAN+U can choose the wrong magnetic order, or give one to a crystal that really has none."], "caution": "Some of these results are doubtful; see the notes after them.", "values": {"electron_mass_mₑ": "over 50", "electron_masses_by_direction_mₑ": {"along b": 41, "along c": "over 50", "normal to the bc plane": "over 50"}, "electron_density_of_states_mass_mₑ": 16, "effective_density_of_conduction_states_at_300_K_per_cm3": 1.6e+21, "distance_to_the_next_conduction_band_of_its_spin_eV": 0.34, "hole_mass_mₑ": "over 50", "hole_masses_by_direction_mₑ": {"along c": "over 50", "along b": "over 50", "normal to the bc plane": "over 50"}, "hole_density_of_states_mass_mₑ": 24, "effective_density_of_valence_states_at_300_K_per_cm3": 2.9e+21, "distance_to_the_next_valence_band_of_its_spin_eV": 0.14}, "structure": {"cell": {"a": 18.573, "b": 3.994, "c": 6.384, "beta": 100.45}, "sites": [["Tl", "4i", 0.3074, 0, 0.8122], ["Tl", "4i", 0.4123, 0, 0.3738], ["V", "2a", 0, 0, 0], ["F", "2b", 0, 0.5, 0], ["F", "4i", 0.0388, 0, 0.2979], ["F", "4i", 0.0977, 0, 0.9343], ["F", "4i", 0.2803, 0, 0.175]], "relaxed_in": "r²SCAN+U (U = 1 eV on V)", "starting_structure": "a calculated one from the Alexandria database"}, "ground_state": {"method": "r²SCAN+U", "program": "dft", "energy_above_hull_meV_per_atom": 17, "magnetic_order": "antiferromagnetic"}, "notes_on_the_results": {"notes": ["Electrons: 40.8 mₑ along b, 93 along c and 2200 normal to the bc plane, with a harmonic mean of 84. Their density-of-states mass, with all bands and valleys, is 16.1 mₑ. At the edge's own wavevector, the next band of its spin lies 0.94 eV higher. Among the states within 0.1 eV of the edge, that vertical distance falls to about 0.34 eV.", "Holes: 150 mₑ along c, 430 along b and 8200 normal to the bc plane, with a harmonic mean of 340. Their density-of-states mass, with all bands and valleys, is 23.6 mₑ. At the edge's own wavevector, the next band of its spin lies 0.17 eV lower. Among the states within 0.1 eV of the edge, that vertical distance falls to about 0.14 eV.", "HSE06 puts a band edge in another valley, so the masses may differ from these.", "The gap of these bands, 1.89 eV, is well under HSE06's, 3.52, but HSE06 can overstate the gaps of such compounds, so either may be the nearer.", "The magnetic cell is twice as large as the crystal's primitive cell. That folds the bands, so the next band can be the same one, brought from another wavevector.", "The remaining notes are on the crystal's structure and ground state.", "The crystal's relaxation moved far from the starting structure."], "on_the_method": {"known_error": "We have no test on magnets or on bands as narrow as its electrons' and holes', whose masses depend strongly on the functional and the U, and whose real carriers often hop as small polarons."}}, "run_times": {"this_property": ["r²SCAN+U single point with band energies, 5 runs (24 atoms, 100 k-points, spin-polarised): from 24 s (bands at 1 k-point) to 1.8 min (bands at 320 k-points) on 16 vCPUs, summing to 5.8 min.", "BoltzTraP2, band interpolation and Boltzmann transport (24 atoms, 8 bands, 123 irreducible k-points): 4 s on 4 vCPUs (Intel Xeon).", "Together these used 94 vCPU-minutes."]}}